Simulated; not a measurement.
{"formula": "LiTiO(AsO4)", "space_group": "Pnma", "property": "spin–orbit splittings at the band edges", "method": {"name": "r²SCAN with spin–orbit coupling", "program": "dft", "known_error": "In our tests on 11 semiconductors with no atom heavier than tellurium, r²SCAN's split-off energies were typically 5% under the measured ones (in Carrier and Wei, arXiv:cond-mat/0403409), while its gaps are usually too narrow, and its spin splittings have had only one test against measurement (Sakano et al., arXiv:1205.3005)."}, "notes": ["The bands, and so the gap, were made self-consistent with spin–orbit coupling, with no atom moved.", "The crystal has an inversion, which with time reversal keeps every level twofold, so no band's spins are split.", "Coordinates of k are in the reciprocal axes of the conventional cell.", "The remaining notes are on the crystal's structure and ground state.", "In a wide-gap oxide of Ti, V, Nb, Ta, Mo or W, the gap in r²SCAN is typically 0 to 15% below the measured edge of absorption, by our tests."], "values": {"r²SCAN_gap_without_the_coupling_eV": 3.83, "r²SCAN_gap_with_the_coupling_eV": 3.83, "valence_top_at": "zone-boundary point k = (0, 0, 0.5)", "conduction_bottom_at": "near k = (0, 0.42, 0)", "valence_spin_splitting_meV": 0, "valence_spin_splitting_coefficient_α_eV_Å": 0, "conduction_spin_splitting_meV": 0, "conduction_spin_splitting_coefficient_α_eV_Å": 0}, "structure": {"cell": {"a": 7.506, "b": 6.589, "c": 7.46}, "sites": [["Li", "4a", 0, 0, 0], ["Ti", "4c", 0.1641, 0.25, 0.2756], ["As", "4c", 0.3734, 0.25, 0.8694], ["O", "4c", 0.0627, 0.25, 0.5099], ["O", "4c", 0.1888, 0.25, 0.9993], ["O", "4c", 0.3845, 0.25, 0.3348], ["O", "8d", 0.126, 0.5459, 0.2352]], "relaxed_in": "r²SCAN", "starting_structure": "a calculated one from the Materials Project"}, "ground_state": {"method": "r²SCAN", "program": "dft", "energy_above_hull_meV_per_atom": 0, "magnetic_order": "none"}, "notes_on_the_results": {"notes": ["Without the coupling, neither edge is a threefold level that lies clear of the other bands, so no split-off energy is given."]}, "run_times": {"this_property": ["r²SCAN+SOC single point with band energies (32 atoms, 36 k-points, with a search for the band edges over many further k-points): 26 s on 16 vCPUs (AMD EPYC)."]}}